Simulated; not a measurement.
{"formula": "Sc3MgAu4", "space_group": "R-3m", "property": "Mössbauer parameters", "of": {"nucleus": "197Au"}, "method": {"name": "r²SCAN", "program": "dft", "known_error": "Those of linear gold(I) were 11 to 38% too small, and those of square-planar gold(III) up to 1.9 mm/s off, most of all where the measured one is near zero."}, "notes": ["Spin–orbit coupling is left out, which can move the gradients at and beside Au. In our tests it moved some heavy elements' by next to nothing, and Bi's in Bi₂Se₃ by over half.", "The line was fitted to shifts from −1.47 to +2.45 mm/s, so one outside that range may be further off."], "caution": "Some of these results are doubtful; see the notes after them.", "structure": {"cell": {"a": 4.746, "c": 23.336}, "sites": [["Sc", "3a", 0, 0, 0], ["Sc", "6c", 0, 0, 0.2464], ["Mg", "3b", 0, 0, 0.5], ["Au", "6c", 0, 0, 0.1223], ["Au", "6c", 0, 0, 0.3704]], "relaxed_in": "r²SCAN", "starting_structure": "a calculated one from the Alexandria database"}, "values": {"sites": {"Au1": {"isomer_shift_mm_per_s": null, "quadrupole_splitting_mm_per_s": -0.09}, "Au2": {"isomer_shift_mm_per_s": null, "quadrupole_splitting_mm_per_s": 0.09, "Vzz_1e21_V_per_m2": 0.84, "asymmetry": 0, "Vzz_axis": "along c (along its bonds to Mg and Sc)"}}}, "ground_state": {"method": "r²SCAN", "program": "dft", "energy_above_hull_meV_per_atom": 0, "magnetic_order": "none"}, "notes_on_the_results": {"notes": ["The parameters are for atoms at rest. Velocities are for the γ ray of 77.3 keV. The splitting has the sign of eQVzz, for the ground level's tabulated quadrupole moment Q of +547 mb (Stone, IAEA, INDC(NDS)-0833, 2021). A site's number counts its element's sites in the structure's order.", "At Au1 the isomer shift comes out as +5.89 mm/s.", "At Au1, a coarser mesh of k-points changes the quadrupole splitting by 0.03 mm/s.", "So its gradient, in 10²¹ V/m², isn't given as a value: Vzz = −0.82 along c (towards a neighbouring Sc) and η = 0.", "At Au2 the isomer shift comes out as +5.45 mm/s.", "By Löwdin's projections in the DFT code, Au1's d orbitals hold 9.65 electrons, and dxy + dx²−y² − (dxz + dyz)/2 − dz² is +0.02, with z along the axis of Vzz; Au2's d orbitals hold 9.63 electrons, and dxy + dx²−y² − (dxz + dyz)/2 − dz² is −0.01, with z along the axis of Vzz. These counts move charge from anions to cations, so they compare only between sites with like neighbours, and to about 0.03 electron. A positive imbalance makes Vzz more positive, but uneven p orbitals, which aren't counted, often outweigh it.", "The isomer shift is against a source in Pt, from the density at the nucleus by a straight line that is fitted to the measured shifts of 12 sites. It misses those by nearly a fifth of their range, so the shift isn't given as a value."]}, "run_times": {"this_property": ["r²SCAN single point with electric field gradients (8 atoms, 2,916 k-points): 62 s on 4 vCPUs (Intel Xeon).", "r²SCAN single point with electric field gradients on a coarser k-mesh as a check (8 atoms, 1,323 k-points): 59 s on 4 vCPUs (Intel Xeon).", "r²SCAN single point (8 atoms, 784 k-points): 25 s on 4 vCPUs (AMD EPYC).", "Together these used 9.7 vCPU-minutes."]}}